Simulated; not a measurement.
{"formula": "Ag5Cr2Cl12", "space_group": "C2/m", "property": "relaxed structure and formation energy", "method": {"name": "r²SCAN+U (U = 1 eV on Cr)", "program": "dft", "known_error": "On oxides and halides with a U in our tests, it missed measured formation enthalpies by 0.03 eV per atom and volumes by 1% on average. Its competing phases and elements may have used any of our builds. Put on one zero, their energies agreed within 0.13 meV per atom in nine of ten, but about one magnetic run in fifty ended in another state."}, "notes": ["A learned potential took the relaxation's first steps, and DFT finished it. No distortion of lower symmetry was looked for, except any that an order of spins or orbitals brings, so the crystal may be unstable against one.", "The hull is built from a list of measured and predicted phases of these elements, in the same method. Most of those were relaxed by a learned potential and then loosely by DFT, which in a few left the potential's cell as it was.", "The energies of the metals with a U, and of O₂, F₂ and Cl₂, each have a shift that is fitted to measured formation enthalpies.", "The states at the Fermi level are averaged over about 0.1 eV.", "A label such as Ag1 counts that element's sites, in the structure's order.", "The formation energy is relative to fcc Ag, Cr's fitted energy and Cl₂'s fitted energy.", "Our list of phases has no other structure of this formula, so none was compared.", "r²SCAN+U can choose the wrong magnetic order, or give one to a crystal that really has none."], "caution": "Some of these results are doubtful; see the notes after them.", "values": {"formation_energy_eV_per_atom": -0.921, "energy_above_hull_meV_per_atom": 35, "band_gap_eV": 0.0, "states_at_fermi_level_per_eV_per_atom": 0.08, "unenhanced_sommerfeld_coefficient_mJ_per_K2_per_mol_of_atoms": 0.2, "density_g_per_cm3": 4.02, "volume_Å3_per_atom": 23.24, "magnetic_order": "ferromagnetic", "kind_of_order_is_decided_in_this_method": false, "net_moment_μB_per_formula_unit": 6.0, "dimensions_of_bonding": 3, "is_polar": false, "nearest_neighbours_Å": {"Cr–Cl": 2.34, "Ag–Cl": 2.5}, "neighbours": {"Ag1": "6 Cl (4 at 2.50 and 2 at 3.07 Å) [AgCl₆ octahedron, uneven bonds, angles 86 to 94°]", "Ag2": "5 Cl (2 at 2.56, 2 at 2.57 and 1 at 3.35 Å) and 1 Ag at 3.04 Å [2 more Cl at 3.74 Å]", "Ag3": "6 Cl (2 at 2.73, 2 at 2.75 and 2 at 2.83 Å) and 1 Ag at 3.04 Å [AgCl₆ trigonal prism; 1 more Cl at 3.39 Å]", "Cr": "6 Cl (2 at 2.34, 2 at 2.39 and 2 at 2.40 Å) [CrCl₆ octahedron, angles 84 to 96°]", "Cl1": "2 Cr at 2.39 Å (96° apart) and 1 Ag at 3.07 Å", "Cl2": "2 Cr at 2.40 Å (95° apart) and 2 Ag at 3.35 and 3.39 Å", "Cl3": "4 Ag at 2.50 to 2.83 Å", "Cl4": "1 Cr at 2.34 Å and 2 Ag at 2.56 and 2.75 Å"}, "shortest_distances_of_other_pairs_Å": {"Cr–Cr": 3.53}, "lowest_mixture_of_other_formulas": [{"formula": "CrCl3", "space_group": "R-3", "share_of_atoms": 0.421, "formation_energy_eV_per_atom": -1.42, "structure_is_from": "the Materials Project"}, {"formula": "Ag3Cl4", "space_group": "P-1", "share_of_atoms": 0.368, "formation_energy_eV_per_atom": -0.613, "structure_is_by_analogy": true}, {"formula": "AgCl", "space_group": "Fm-3m", "share_of_atoms": 0.21, "formation_energy_eV_per_atom": -0.63, "structure_is_from": "the Materials Project"}], "energy_above_that_mixture_meV_per_atom": 35}, "structure": {"cell": {"a": 14.042, "b": 7.088, "c": 9.159, "beta": 104.34}, "sites": [["Ag", "2a", 0, 0, 0], ["Ag", "4i", 0.2668, 0, 0.7896], ["Ag", "4i", 0.2958, 0, 0.1293], ["Cr", "4h", 0, 0.2508, 0.5], ["Cl", "4i", 0.0316, 0, 0.3443], ["Cl", "4i", 0.4691, 0, 0.6589], ["Cl", "8j", 0.1323, 0.2454, 0.0397], ["Cl", "8j", 0.1667, 0.2595, 0.627]], "relaxed_in": "r²SCAN+U (U = 1 eV on Cr)", "before_relaxation": {"source": "a calculated one from the Alexandria database", "space_group": "C2/m", "cell": {"a": 14.296, "b": 7.111, "c": 9.534, "beta": 106.05}, "sites": [["Ag", "2a", 0, 0, 0], ["Ag", "4i", 0.2663, 0, 0.787], ["Ag", "4i", 0.2976, 0, 0.1256], ["Cr", "4h", 0, 0.2501, 0.5], ["Cl", "4i", 0.0318, 0, 0.3531], ["Cl", "4i", 0.4689, 0, 0.6495], ["Cl", "8j", 0.134, 0.2457, 0.0414], ["Cl", "8j", 0.1646, 0.2612, 0.631]]}}, "notes_on_the_results": {"notes": ["Another state ties with parallel spins, which are shown by convention.", "Through its 6 Cl, Ag1 shares edges with 2 Ag, and corners with 8 Ag (Ag–Cl–Ag 138 to 149°) and 4 Cr. Through its 5 Cl, Ag2 shares edges with 3 Ag, and corners with 2 Ag (Ag–Cl–Ag 149°) and 4 Cr. Through its 6 Cl, Ag3 shares edges with 6 Ag, and corners with 2 Ag (Ag–Cl–Ag 138°) and 2 Cr. Through its 6 Cl, Cr shares edges with 2 Cr, and corners with 8 Ag.", "The magnetic order is undecided, since the lowest states are too close to rank with confidence.", "Occupations of the d shells' natural orbitals, out of 1 for each spin, with U = 1 eV on Cr: Cr, majority 0.98 × 3, 0.41, 0.36 and minority 0.26, 0.24, 0.09 × 2, 0.06.", "The electrons with a U may settle in several states, and this is the lowest that a search found in this cell.", "Its electrons could fill whole bands, but these overlap the next by at least 1.00 eV.", "The crystal comes out as a metal with its U, which suits insulators: a U favours moments, and an order of charges or orbitals that would open a gap can be missed."]}, "run_times": {"relaxation_and_ground_state": ["The learned potential PET-OMat, first guess at the structure, which DFT may not use (19 atoms): 14 s on 4 vCPUs (Intel Xeon).", "r²SCAN+U single point, 29 runs (spin-polarised): from 6 s (19 atoms, 48 k-points, light settings) to 1.8 min (19 atoms, 245 k-points) on 16 vCPUs, summing to 14 min.", "r²SCAN+U single point, 7 runs (19 atoms, light settings): from 16 s (15 k-points, spin-polarised) to 62 s (48 k-points) on 4 vCPUs (Intel Xeon), summing to 3.5 min.", "r²SCAN+U search for the lowest filling of the orbitals, 2 runs (19 atoms, 9 k-points, spin-polarised, light settings): 29 to 37 s each on 4 vCPUs (Intel Xeon).", "r²SCAN+U relaxation (19 atoms, 96 k-points, spin-polarised, 8 steps): 28 s on 16 vCPUs (AMD EPYC).", "r²SCAN+U single point with band energies (19 atoms, 240 k-points, bands at 154 k-points, spin-polarised): 43 s on 16 vCPUs (AMD EPYC).", "Together these used 4.3 vCPU-hours."]}}